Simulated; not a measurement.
{"material": "HfO2 with Sc on 12.5% of the cation sites and compensating vacancies on 3.12% of the O sites, as a (111) film at 0% biaxial strain", "series": ["HfO2 with 2n Sc on cation sites and n anion vacancies, in a cell of 32 formula units, as a (111) film at 0% strain: the number n changes", "Fluorite oxides with 4 Sc on cation sites and 2 anion vacancies, in a cell of 32 formula units, as a (111) film at 0% strain: the host changes", "HfO2 with 4 X on cation sites and 2 anion vacancies, in a cell of 32 formula units, as a (111) film at 0% strain: the element X changes", "HfO2 with 4 Sc on cation sites and 2 anion vacancies, in a cell of 32 formula units, as a (111) film: the strain changes"], "method": "Plane-wave PAW DFT in our DFT code, with static nuclei, in a neutral periodic cell of 32 formula units, Hf28Sc4O62. Structures were searched with the learned potential PET-MAD, which also proposed the steps, and relaxed on r²SCAN+rVV10's forces at the k-point (¼, ¼, ¼). Values in r²SCAN, PBEsol and LDA are each relaxed again in that functional, on its own lattice, and HSE06's are single points on the r²SCAN+rVV10 structures. Energies, gaps and charges are taken on four k-points that include Γ, after a search for lower electronic states, which also tries spin in the main method, and in the others if the gap is narrow. A gap is between the last filled and the first empty level there, a defect's included. The smooth cutoff is centred at 570 eV, or 510 eV in HSE06. The film is a bulk cell with no surfaces, whose plane is held at this strain from the same composition's stress-free polar phase (positive is tensile). It can stretch and shear out of that plane. The polar phase's long axis is a, its polar and spacer layers alternate along b, and its polar axis is c. Space groups are those of the pure oxides. The starting state was tested for a plateau by relaxing its atoms further, towards 0.001 eV/Å, and then its cell if they moved, and any fall of over 0.5 meV per formula unit was kept. The reversed states and any minimum on a route weren't tested so. The cations are in one fixed quasi-random arrangement. Coordinations are Hoppe's effective ones, with their weighted bond lengths. The dopants' and vacancies' sites aren't searched again in the reversed state, so it can differ in energy. Uniform reversal is a climbing elastic band on which the rows of anions along c are held in step, as is the ions' net shift along a and b. The atoms are otherwise free. A barrier is its top over the starting state. That top wasn't tested for a second unstable direction, so a lower way may lie beside it. The polarisation is half the charge that a reversal moves along c, by Berry phases. Those phases, and the images' and the reversed state's energies, are at (¼, ¼, ¼). The steepest slope is the field along c at which the band's own path would run downhill throughout. Nothing is relaxed in a field, so it only estimates the intrinsic coercive field. Real films switch by nuclei and moving walls, at lower fields. The free path holds no atoms, and its barrier depends on the cell's size. It was searched with PET-MAD, on which its way between the saddles rests. The other methods have only the saddle that is highest in the main one.", "known_errors": ["The checks against measurements give mean differences, for r²SCAN+rVV10 unless another method is named. Our marks were set beforehand. A value's is in brackets, and changes between compositions or stresses have to be within 50% of their size, with 80% going the right way.", "The polarisation by the tetragonal route, against spontaneous ones inferred from Y-doped HfO2 films: 12% off on 3 values (mark 20%). This met our marks.", "That polarisation, against √3 times the remanent one of (111) HfO2 films with Ce, Y or Zr: 2.1 times as large on 5 values (mark 20%); the changes are 46% off; 2 of 2 go the right way. This missed our marks. A remanent value counts only the part of a film that is polar and switches.", "The steepest slope of a uniform reversal's energy against its polarisation, on the route where it's least, against the coercive fields along c of (111) HfO2 films with Ce, Y or Zr: 7.7 times as large on 5 values (mark 50%). This missed our marks. Films switch by nuclei and moving walls.", "Barriers have no measured values. Other dopants weren't checked, nor the effects of vacancies or strain.", "VASP's r²SCAN+rVV10 differs by 4% on 22 barriers (of 74 meV per formula unit on average).", "In undoped crystals, on 24 barriers (of 106 meV per formula unit on average), the differences from the RPA are 5% for r²SCAN+rVV10, 7% for r²SCAN, 5% for PBEsol, 9% for LDA and 12% for HSE06.", "The free path is searched twice, the second time harder, and the lower sound one is kept. ", "Our DFT code warns that the Berry phases' mesh is coarse, but 2×2×4 k-points changed 15 polarisations by 0.3% at most.", "Another quasi-random arrangement of the dopants changed 48 uniform barriers by 11% on average, and 37 meV per formula unit at most."], "doubts": ["Some of these results are doubtful; see the notes after them."], "starting_state": {"r²SCAN+rVV10": {"a_b_c_A": [5.198, 5.035, 5.066], "angles_deg": [89.8, 89.9, 90.0], "volume_per_cation_site_A3": 33.15, "by_element": {"Sc": {"coordination": 6.1, "bond_A": 2.127, "bader_charge_e": 2.12}, "Hf": {"coordination": 6.6, "bond_A": 2.126, "bader_charge_e": 2.72}, "O": {"coordination": 3.4, "bond_A": 2.126, "bader_charge_e": -1.37}}, "mean_anion_shifts_from_fluorite_A": {"tetragonal_along_a": 0.302, "polar_along_c": 0.242, "antipolar_along_c": 0.243}, "mean_stress_in_the_plane_GPa": 0.7}, "gap_eV": {"r²SCAN+rVV10": 4.3, "HSE06": 5.41}}, "uniform_reversal": {"by the tetragonal structure": {"motion": "The threefold oxygens go back through their fluorite sites, and the same layers end polar.", "barrier_meV_per_formula_unit": {"r²SCAN+rVV10": 51.0, "r²SCAN": 53.1, "PBEsol": 48.7, "LDA": 45.0, "HSE06": 47.6}, "polarisation_uC_per_cm2": {"r²SCAN+rVV10": 43.1, "r²SCAN": 42.1, "PBEsol": 43.8, "LDA": 45.6}, "steepest_slope_as_a_field_there_and_back_MV_per_cm": {"r²SCAN+rVV10": [17.0, 8.4], "r²SCAN": [17.7, 9.3], "PBEsol": [16.2, 7.9], "LDA": [15.5, 8.1]}, "reversed_state's_energy_meV_per_formula_unit": {"r²SCAN+rVV10": 24.0, "r²SCAN": 23.3, "PBEsol": 23.6, "LDA": 24.6}, "r²SCAN+rVV10": {"tetragonal_minimum": "a distorted one, in which only 52% of the Hf and Zr that could have eight bonds keep them", "polarisation_normal_to_the_film_uC_per_cm2": 25.1, "anions'_mean_travel_against_the_cations_A": 0.471, "effective_charge_of_an_anion_over_that_travel_e": -1.95, "images": {"charge_switched_uC_per_cm2": [0.0, 6.0, 13.7, 23.8, 32.1, 39.7, 41.5, 48.0, 56.1, 62.5, 72.7, 80.2, 86.2], "energy_meV_per_formula_unit": [0.0, 11.4, 37.3, 51.0, 45.1, 36.9, 33.5, 38.4, 47.5, 50.5, 42.9, 30.2, 24.0], "largest_force_left_eV_per_A": 0.04}}, "top": {"r²SCAN+rVV10": {"a_b_c_A": [5.178, 5.053, 5.064], "angles_deg": [89.6, 90.2, 90.0], "volume_per_cation_site_A3": 33.12, "by_element": {"Sc": {"coordination": 6.1, "bond_A": 2.135, "bader_charge_e": 2.13}, "Hf": {"coordination": 6.4, "bond_A": 2.123, "bader_charge_e": 2.73}, "O": {"coordination": 3.3, "bond_A": 2.125, "bader_charge_e": -1.37}}, "mean_anion_shifts_from_fluorite_A": {"tetragonal_along_a": 0.257, "polar_along_c": 0.105, "antipolar_along_c": 0.105}, "mean_stress_in_the_plane_GPa": 0.7}, "gap_eV": {"r²SCAN+rVV10": 4.6, "HSE06": 5.71}}}, "with the layers changing roles": {"motion": "The spacer layers turn polar as the polar ones turn into spacers. Halfway is the Pbcn structure, or the tetragonal one where the antipolar shift vanishes.", "barrier_meV_per_formula_unit": {"r²SCAN+rVV10": 63.8, "r²SCAN": 61.3, "PBEsol": 60.0, "LDA": 59.2, "HSE06": 56.0}, "polarisation_uC_per_cm2": {"r²SCAN+rVV10": 44.8, "r²SCAN": 43.6, "PBEsol": 45.3, "LDA": 47.3}, "steepest_slope_as_a_field_there_and_back_MV_per_cm": {"r²SCAN+rVV10": [11.9, 12.6], "r²SCAN": [11.0, 11.5], "PBEsol": [11.3, 11.8], "LDA": [11.1, 11.1]}, "reversed_state's_energy_meV_per_formula_unit": {"r²SCAN+rVV10": 27.5, "r²SCAN": 26.8, "PBEsol": 28.7, "LDA": 31.3}, "antipolar_shift_near_halfway_A": {"r²SCAN+rVV10": 0.13, "r²SCAN": 0.14, "PBEsol": 0.09, "LDA": 0.02}, "r²SCAN+rVV10": {"polarisation_normal_to_the_film_uC_per_cm2": 26.1, "anions'_mean_travel_against_the_cations_A": 0.492, "effective_charge_of_an_anion_over_that_travel_e": -1.95, "images": {"charge_switched_uC_per_cm2": [0.0, 5.4, 11.4, 18.6, 27.1, 36.7, 46.2, 55.2, 61.8, 60.2, 73.8, 83.2, 89.6], "energy_meV_per_formula_unit": [0.0, 6.8, 21.3, 35.6, 44.2, 50.8, 58.1, 62.3, 63.9, 63.1, 59.4, 39.2, 27.5], "largest_force_left_eV_per_A": 0.05}}, "top": {"r²SCAN+rVV10": {"a_b_c_A": [5.23, 5.041, 5.083], "angles_deg": [89.6, 89.4, 89.6], "volume_per_cation_site_A3": 33.49, "by_element": {"Sc": {"coordination": 6.0, "bond_A": 2.132, "bader_charge_e": 2.12}, "Hf": {"coordination": 6.3, "bond_A": 2.117, "bader_charge_e": 2.73}, "O": {"coordination": 3.3, "bond_A": 2.122, "bader_charge_e": -1.37}}, "mean_anion_shifts_from_fluorite_A": {"tetragonal_along_a": 0.284, "polar_along_c": -0.092, "antipolar_along_c": 0.165}, "mean_stress_in_the_plane_GPa": 1.2}, "gap_eV": {"r²SCAN+rVV10": 4.34, "HSE06": 5.44}}}, "across the cation planes": {"motion": "The threefold oxygens go on through a plane of cations, by the Pbcm structure. That moves charge the opposite way to the other two routes.", "barrier_meV_per_formula_unit": {"r²SCAN+rVV10": 159.7, "r²SCAN": 167.5, "PBEsol": 156.6, "LDA": 158.5, "HSE06": 184.2}, "polarisation_uC_per_cm2": {"r²SCAN+rVV10": 70.3, "r²SCAN": 70.7, "PBEsol": 69.7, "LDA": 70.0}, "steepest_slope_as_a_field_there_and_back_MV_per_cm": {"r²SCAN+rVV10": [15.6, 15.8], "r²SCAN": [16.3, 16.5], "PBEsol": [15.6, 16.0], "LDA": [16.4, 17.1]}, "reversed_state's_energy_meV_per_formula_unit": {"r²SCAN+rVV10": 7.0, "r²SCAN": 7.2, "PBEsol": 6.7, "LDA": 6.6}, "r²SCAN+rVV10": {"polarisation_normal_to_the_film_uC_per_cm2": 40.9, "anions'_mean_travel_against_the_cations_A": 0.743, "effective_charge_of_an_anion_over_that_travel_e": -2.02, "images": {"charge_switched_uC_per_cm2": [0.0, 8.0, 18.9, 33.7, 51.7, 71.7, 91.2, 108.5, 122.4, 132.7, 140.7], "energy_meV_per_formula_unit": [0.0, 12.7, 46.8, 94.1, 139.8, 159.5, 140.2, 95.6, 50.6, 20.4, 7.0], "largest_force_left_eV_per_A": 0.04}}, "top": {"r²SCAN+rVV10": {"a_b_c_A": [5.243, 4.962, 5.002], "angles_deg": [91.4, 90.1, 90.3], "volume_per_cation_site_A3": 32.52, "by_element": {"Sc": {"coordination": 5.3, "bond_A": 2.093, "bader_charge_e": 2.1}, "Hf": {"coordination": 6.1, "bond_A": 2.106, "bader_charge_e": 2.71}, "O": {"coordination": 3.1, "bond_A": 2.095, "bader_charge_e": -1.36}}, "mean_anion_shifts_from_fluorite_A": {"tetragonal_along_a": 0.339, "polar_along_c": 0.614, "antipolar_along_c": 0.611}, "mean_stress_in_the_plane_GPa": -1.2}, "gap_eV": {"r²SCAN+rVV10": 4.08, "HSE06": 5.17}}}}, "easiest_uniform_route": {"r²SCAN+rVV10": "by the tetragonal structure", "r²SCAN": "by the tetragonal structure", "PBEsol": "by the tetragonal structure", "LDA": "by the tetragonal structure", "HSE06": "by the tetragonal structure"}, "lowest_free_path_found": {"search": "PET-MAD relaxed 14 paths, towards 3 reversed states. The one that was kept, by its r²SCAN+rVV10 top, began as the route by the tetragonal structure, taken as a moving front. It has 2 high summits in PET-MAD, of which r²SCAN+rVV10 refined 1.", "barrier_meV_per_formula_unit": {"r²SCAN+rVV10": 34.1, "r²SCAN": 37.4, "PBEsol": 31.9, "LDA": 23.7, "HSE06": 34.4}, "r²SCAN+rVV10": {"barrier_eV_per_cell": 1.09, "barrier_over_the_lowest_uniform_one": 0.67, "rows_of_oxygen_at_the_top": {"under a fifth of the way": 1, "on their way": 6, "over four fifths of the way": 1}}, "top": {"r²SCAN+rVV10": {"a_b_c_A": [5.134, 5.062, 5.051], "angles_deg": [89.7, 90.8, 90.4], "volume_per_cation_site_A3": 32.82, "by_element": {"Sc": {"coordination": 6.3, "bond_A": 2.146, "bader_charge_e": 2.13}, "Hf": {"coordination": 6.7, "bond_A": 2.134, "bader_charge_e": 2.73}, "O": {"coordination": 3.4, "bond_A": 2.137, "bader_charge_e": -1.37}}, "mean_anion_shifts_from_fluorite_A": {"tetragonal_along_a": 0.219, "polar_along_c": 0.011, "antipolar_along_c": 0.028}, "mean_stress_in_the_plane_GPa": 0.5}, "gap_eV": {"r²SCAN+rVV10": 4.75, "HSE06": 5.9}}}, "changes": {"from": "HfO2 with Sc on 12.5% of the cation sites and compensating vacancies on 3.12% of the O sites, stress-free", "the barrier to uniform reversal by the tetragonal structure, in meV per formula unit": {"r²SCAN+rVV10": -7.2, "r²SCAN": -7.2, "PBEsol": -6.8, "LDA": -4.7, "HSE06": -9.3, "methods_agree_on_the_sign": "yes"}, "the barrier to uniform reversal with the layers changing roles, in meV per formula unit": {"r²SCAN+rVV10": 2.0, "r²SCAN": 0.3, "PBEsol": 1.1, "LDA": 1.0, "HSE06": -2.6, "methods_agree_on_the_sign": "too close to tell"}, "the barrier to uniform reversal across the cation planes, in meV per formula unit": {"r²SCAN+rVV10": -4.0, "r²SCAN": -3.3, "PBEsol": -2.7, "LDA": -2.7, "HSE06": -1.5, "methods_agree_on_the_sign": "too close to tell"}, "the barrier on the lowest free path found, in meV per formula unit": {"r²SCAN+rVV10": -2.4, "PBEsol": -2.1, "LDA": -1.2, "HSE06": -1.8, "methods_agree_on_the_sign": "too close to tell among these, but there is no value in r²SCAN", "note": "The other case's record lists a doubt on this."}, "the polarisation that reverses by the tetragonal structure, in μC/cm²": {"r²SCAN+rVV10": -0.1, "r²SCAN": -0.1, "PBEsol": -0.1, "LDA": 0.0, "methods_agree_on_the_sign": "too close to tell"}, "the polarisation that reverses across the cation planes, in μC/cm²": {"r²SCAN+rVV10": 0.4, "r²SCAN": 0.3, "PBEsol": 0.3, "LDA": 0.3, "methods_agree_on_the_sign": "too close to tell"}}, "r²SCAN+rVV10_structure_at_the_top_by_the_tetragonal_structure": {"cell_A": [[10.356, 0.047, 0.018], [-0.053, 10.106, 0.018], [-0.053, 0.047, 10.128]], "fractional_positions": {"Sc": "0.9837 0.0052 0.0179; 0.2453 0.4998 0.2664; 0.5067 0.5136 0.5099; 0.5004 0.7431 0.7665", "Hf": "0.0009 0.0027 0.5004; 0.9987 0.2569 0.2498; 0.9876 0.2335 0.7556; 0.0127 0.5025 0.0048; 0.0020 0.4946 0.5058; 0.0040 0.7502 0.2496; 0.9891 0.7380 0.7528; 0.2363 0.0133 0.2510; 0.2426 0.0156 0.7646; 0.2630 0.2677 0.0211; 0.2461 0.2520 0.5086; 0.2516 0.5122 0.7588; 0.2728 0.7349 0.0227; 0.2438 0.7332 0.5013; 0.5034 0.0106 0.0153; 0.5094 0.0109 0.5072; 0.4886 0.2599 0.2699; 0.4851 0.2476 0.7588; 0.5196 0.5060 0.0118; 0.4917 0.7577 0.2770; 0.7407 0.0032 0.2534; 0.7317 0.0007 0.7582; 0.7604 0.2498 0.0100; 0.7564 0.2428 0.5042; 0.7437 0.4987 0.2619; 0.7339 0.5055 0.7498; 0.7682 0.7403 0.0013; 0.7599 0.7400 0.4995", "O": "0.1411 0.1365 0.1233; 0.0971 0.1277 0.3721; 0.1366 0.1182 0.6195; 0.0958 0.0945 0.8672; 0.1042 0.3824 0.1412; 0.1450 0.3805 0.3946; 0.0827 0.3667 0.6419; 0.1672 0.3963 0.8992; 0.1531 0.6294 0.1396; 0.1035 0.6332 0.3889; 0.1324 0.6131 0.6317; 0.1187 0.6528 0.8885; 0.1006 0.8840 0.1360; 0.1566 0.8893 0.4036; 0.1308 0.8644 0.6760; 0.3922 0.1288 0.1428; 0.3505 0.1166 0.3899; 0.3834 0.1022 0.6433; 0.3464 0.1293 0.8943; 0.3545 0.3799 0.1534; 0.3994 0.3640 0.4125; 0.3279 0.3553 0.6623; 0.4222 0.3612 0.9111; 0.4130 0.6383 0.1312; 0.3550 0.6225 0.3807; 0.3771 0.6445 0.6384; 0.3684 0.6101 0.8928; 0.3451 0.8742 0.1554; 0.4043 0.8573 0.4364; 0.3561 0.8737 0.8781; 0.6414 0.1289 0.1271; 0.6072 0.1368 0.3812; 0.6361 0.1411 0.6348; 0.5964 0.1323 0.8832; 0.5988 0.3849 0.1616; 0.6532 0.3898 0.4131; 0.5736 0.4041 0.6727; 0.6732 0.3969 0.9138; 0.6606 0.6276 0.1287; 0.6116 0.6356 0.3776; 0.6392 0.6428 0.6296; 0.6177 0.6343 0.8822; 0.5848 0.8950 0.1658; 0.6555 0.8903 0.4103; 0.5681 0.9031 0.6685; 0.6504 0.8869 0.9143; 0.8870 0.1266 0.1450; 0.8521 0.1026 0.3954; 0.8869 0.1072 0.6381; 0.8422 0.1126 0.8881; 0.8522 0.3769 0.1439; 0.8998 0.3551 0.3962; 0.8307 0.3551 0.6552; 0.9266 0.3462 0.9081; 0.9072 0.6267 0.1305; 0.8592 0.6081 0.3859; 0.8865 0.6100 0.6331; 0.8668 0.6055 0.8820; 0.8427 0.8712 0.1432; 0.9106 0.8539 0.3964; 0.8400 0.8599 0.6481; 0.9183 0.8557 0.8959"}}, "notes_on_the_results": {"doubts": ["In r²SCAN+rVV10 and r²SCAN the band with the layers changing roles turns sharply at its highest image, which thus wasn't climbing when the band ended. So that barrier is only that image's height, and may be no saddle's."]}, "run_times": ["tighter r²SCAN+rVV10 relaxations of the phases in our DFT code, 5 runs (94 atoms): 65 to 98 s each on 8 vCPUs (AMD EPYC 9755, Intel Xeon).", "one route's r²SCAN+rVV10 relaxations and elastic bands in our DFT code, with starts and steps from PET-MAD, 4 runs (94 atoms): 623 to 1,394 s each on 8 vCPUs (AMD EPYC 9755).", "a search for paths with PET-MAD, and its r²SCAN+rVV10 saddles in our DFT code, 2 runs (94 atoms): 1,022 to 3,076 s each on 16 vCPUs (AMD EPYC 9755, Intel Xeon 6975P-C).", "r²SCAN+rVV10 single points in our DFT code, with a search for lower electronic states and Bader charges (94 atoms): 2,219 s on 8 vCPUs (AMD EPYC 9755).", "the phases, bands and saddle relaxed again in r²SCAN, in our DFT code, with steps from PET-MAD (94 atoms): 2,709 s on 8 vCPUs (AMD EPYC 9755).", "tighter r²SCAN relaxations of the phases in our DFT code (94 atoms): 269 s on 8 vCPUs (AMD EPYC 9755).", "r²SCAN single points in our DFT code, with a search for lower electronic states (94 atoms): 1,027 s on 8 vCPUs (AMD EPYC 9755).", "the phases, bands and saddle relaxed again in PBEsol, in our DFT code, with steps from PET-MAD (94 atoms): 3,310 s on 8 vCPUs (AMD EPYC 9755).", "tighter PBEsol relaxations of the phases in our DFT code (94 atoms): 172 s on 8 vCPUs (AMD EPYC 9755).", "PBEsol single points in our DFT code, with a search for lower electronic states (94 atoms): 265 s on 8 vCPUs (AMD EPYC 9755).", "the phases, bands and saddle relaxed again in LDA, in our DFT code, with steps from PET-MAD (94 atoms): 1,937 s on 8 vCPUs (AMD EPYC 9755).", "tighter LDA relaxations of the phases in our DFT code (94 atoms): 240 s on 8 vCPUs (AMD EPYC 9755).", "LDA single points in our DFT code, with a search for lower electronic states (94 atoms): 248 s on 8 vCPUs (AMD EPYC 9755).", "HSE06 single points in our DFT code, with a search for lower electronic states (94 atoms): 68 s on one H100.", "r²SCAN+rVV10 single points in our DFT code, with a search for lower electronic states and Berry phases (94 atoms): 2,761 s on 8 vCPUs (AMD EPYC 9755).", "r²SCAN single points in our DFT code, with a search for lower electronic states and Berry phases (94 atoms): 2,662 s on 8 vCPUs (AMD EPYC 9755).", "PBEsol single points in our DFT code, with a search for lower electronic states and Berry phases (94 atoms): 905 s on 8 vCPUs (AMD EPYC 9755).", "LDA single points in our DFT code, with a search for lower electronic states and Berry phases (94 atoms): 768 s on 8 vCPUs (AMD EPYC 9755)."]}